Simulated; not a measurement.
{"formula": "Ba3Fe2TcO9", "space_group": "P-3m1", "property": "relaxed structure and formation energy", "method": {"name": "r²SCAN+U (U = 2.5 eV on Fe)", "program": "dft", "known_error": "On oxides and halides with a U in our tests, it missed measured formation enthalpies by 0.03 eV per atom and volumes by 1% on average. Its competing phases and elements may have used any of our builds. Put on one zero, their energies agreed within 0.13 meV per atom in nine of ten, but about one magnetic run in fifty ended in another state."}, "notes": ["A learned potential took the relaxation's first steps, and DFT finished it. No distortion of lower symmetry was looked for, except any that an order of spins or orbitals brings, so the crystal may be unstable against one.", "The hull is built from a list of measured and predicted phases of these elements, in the same method. Most of those were relaxed by a learned potential and then loosely by DFT, which in a few left the potential's cell as it was.", "The energies of the metals with a U, and of O₂, F₂ and Cl₂, each have a shift that is fitted to measured formation enthalpies.", "The density takes Tc's mass number as 98.", "The states at the Fermi level are averaged over about 0.1 eV.", "A label such as Ba1 counts that element's sites, in the structure's order.", "The formation energy is relative to bcc Ba, Fe's fitted energy, hcp Tc and O₂'s fitted energy.", "Our list of phases has no other structure of this formula, so none was compared.", "Technetium has no stable isotope, so this crystal is radioactive.", "r²SCAN+U can choose the wrong magnetic order, or give one to a crystal that really has none."], "caution": "Some of these results are doubtful; see the notes after them.", "structure": {"cell": {"a": 5.687, "c": 7.001}, "sites": [["Ba", "1a", 0, 0, 0], ["Ba", "2d", "1/3", "2/3", 0.3294], ["Fe", "2d", "1/3", "2/3", 0.8512], ["Tc", "1b", 0, 0, 0.5], ["O", "3e", 0.5, 0, 0], ["O", "6i", 0.1599, 0.8401, 0.6581]], "relaxed_in": "r²SCAN+U (U = 2.5 eV on Fe)", "before_relaxation": {"source": "a calculated one from the Alexandria database", "space_group": "P-3m1", "cell": {"a": 5.763, "c": 7.076}, "sites": [["Ba", "1a", 0, 0, 0], ["Ba", "2d", "1/3", "2/3", 0.3253], ["Fe", "2d", "1/3", "2/3", 0.8472], ["Tc", "1b", 0, 0, 0.5], ["O", "3e", 0.5, 0, 0], ["O", "6i", 0.1605, 0.8395, 0.6581]]}}, "values": {"formation_energy_eV_per_atom": -2.395, "energy_above_hull_meV_per_atom": 0, "band_gap_eV": 0.0, "states_at_fermi_level_per_eV_per_atom": 0.29, "unenhanced_sommerfeld_coefficient_mJ_per_K2_per_mol_of_atoms": 0.68, "density_g_per_cm3": 6.48, "volume_Å3_per_atom": 13.07, "magnetic_order": "antiferromagnetic", "kind_of_order_is_decided_in_this_method": true, "net_moment_μB_per_formula_unit": 0.0, "dimensions_of_bonding": 3, "is_polar": false, "nearest_neighbours_Å": {"Tc–O": 1.93, "Fe–O": 1.94, "Ba–O": 2.83}, "neighbours": {"Ba1": "12 O (6 at 2.84 and 6 at 2.87 Å) [BaO₁₂ cuboctahedron]", "Ba2": "12 O (3 at 2.83, 6 at 2.85 and 3 at 2.87 Å) [BaO₁₂ cuboctahedron]", "Fe": "6 O (3 at 1.94 and 3 at 2.18 Å) [FeO₆ octahedron, uneven bonds, angles 86 to 94°]", "Tc": "6 O at 1.93 Å [TcO₆ octahedron]", "O1": "2 Fe at 1.94 Å (180° apart) and 4 Ba (2 at 2.83 and 2 at 2.84 Å)", "O2": "1 Tc at 1.93 Å, 1 Fe at 2.18 Å (Tc–O–Fe 177°) and 4 Ba (2 at 2.85 and 2 at 2.87 Å)"}, "shortest_distances_of_other_pairs_Å": {"Ba–Fe": 3.35, "Ba–Tc": 3.49, "Fe–Fe": 3.89}, "lowest_mixture_of_other_formulas": [{"formula": "Ba2TcO5", "space_group": "Pnma", "share_of_atoms": 0.533, "formation_energy_eV_per_atom": -2.558, "structure_is_by_analogy": true}, {"formula": "BaFe2O4", "space_group": "Cmc2_1", "share_of_atoms": 0.467, "formation_energy_eV_per_atom": -2.172, "structure_is_from": "the Materials Project"}], "energy_above_that_mixture_meV_per_atom": -17}, "notes_on_the_results": {"notes": ["Through its 12 O, Ba1 shares faces with 6 Ba, 6 Fe and 2 Tc, and corners with 12 Ba. Through its 12 O, Ba2 shares faces with 6 Ba, 5 Fe and 3 Tc, and corners with 12 Ba. Through its 6 O, Fe shares faces with 8 Ba, and corners with 3 Fe (Fe–O–Fe 180°) and 3 Tc. Through its 6 O, Tc shares faces with 8 Ba, and corners with 6 Fe.", "The relaxed crystal is itself among the listed phases, one from Alexandria.", "The Tc ions lie on a symmetry axis and, by a rough count from the net moment, may have their d level partly filled. Uniform strains that split it led to no clearly lower state, but no run started from a Jahn–Teller distortion that alternates from ion to ion. So r²SCAN+U could have missed a gap that needs such a distortion, or an order of the orbitals or charges.", "Occupations of the d shells' natural orbitals, out of 1 for each spin, with U = 2.5 eV on Fe: Fe, majority 1.00 × 3, 0.99 × 2 and minority 0.25 × 2, 0.12 × 3.", "The electrons with a U may settle in several states, and this is the lowest that a search found in this cell.", "Its Fermi level lies about 0.2 eV above a gap of about 1.0 eV, with 2 electrons between them for every 30 atoms.", "The crystal comes out as a metal with its U, which suits insulators: a U favours moments, and an order of charges or orbitals that would open a gap can be missed."]}, "run_times": {"relaxation_and_ground_state": ["The learned potential PET-OMat, first guess at the structure, which DFT may not use (15 atoms): 7 s on 4 vCPUs (AMD EPYC).", "r²SCAN+U single point, 14 runs: from 11 s (15 atoms, 100 k-points, light settings) to 52 s (15 atoms, 72 k-points, spin-polarised, light settings) on 4 vCPUs (Intel Xeon), summing to 6.6 min.", "r²SCAN+U single point, 12 runs (spin-polarised): from 11 s (30 atoms, 50 k-points, light settings) to 70 s (15 atoms, 486 k-points) on 16 vCPUs (Intel Xeon), summing to 5.5 min.", "r²SCAN+U search for the lowest filling of the orbitals, 2 runs (spin-polarised, light settings): 24 s (30 atoms, 9 k-points) and 81 s (15 atoms, 18 k-points) on 4 vCPUs (Intel Xeon).", "r²SCAN+U relaxation, 3 runs (spin-polarised): from 29 s to 41 s (both of those: 15 atoms, 243 k-points, 6 steps) on 16 vCPUs (Intel Xeon), summing to 1.7 min.", "r²SCAN+U single point (15 atoms, 4×4×4 k-mesh, spin-polarised): 43 s on 4 vCPUs (Intel Xeon).", "r²SCAN+U single point with band energies (30 atoms, 243 k-points, bands at 69 k-points, spin-polarised): 61 s on 16 vCPUs (Intel Xeon).", "Together these used 2.8 vCPU-hours."]}}